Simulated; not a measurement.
{"property": "hyperfine couplings of a paramagnetic defect, as ESR and ENDOR would see them", "host": "wurtzite GaN", "formula": "GaN", "defect": "Mn on a site of Ga next to a vacancy of N", "symbol": "Mn_Ga–v_N", "charge": -1, "spin_S": "2", "method": "Every coupling is calculated by DFT, and not measured, in the plane-wave PAW program VASP 6.6.1 (a patched build), with the tensors as in Szász, Hornos, Marsman and Gali (Phys. Rev. B 88, 075202). Each is under its method's name: the screened hybrid HSE06; DD-PBE0, an unscreened hybrid with a share of 1/ε∞ = 0.184 of exact exchange (with ε∞ from r²SCAN in our DFT code); the meta-GGA r²SCAN; or the GGA PBEsol. With less exact exchange a trapped carrier tends to spread further. The cell has 156 sites, on r²SCAN's lattice from our DFT code, with one mean-value k-point, a cutoff of 405 eV and the PAW files Ga_d_GW, Mn_pv and N. The starting structure and the spin came from an earlier search over sites, shapes and spins, in r²SCAN and HSE06 in our DFT code. HSE06 relaxed it at that spin, aiming at forces under 0.05 eV/Å. Each method was then made self-consistent at that one structure and spin, from HSE06's orbitals. To show the one k-point's error, which is probably smaller in the hybrids, PBEsol was also run on a 2×2×2 Monkhorst–Pack mesh. The contact term includes VASP's perturbative term for the core's polarisation at Mn and N, which VASP finds with a GGA's potential in every method. It leaves out the frozen core's polarisation at Ga. No zero-field splitting is given, since this method can't give one for spins on heavier atoms or on separate anions. The calculation is scalar-relativistic, with no spin–orbit coupling, and so has no g shift and no orbital term. It has no vibrations either. Nuclear spins, moments and abundances are from EasySpin's table, after Stone (IAEA INDC(NDS)-0658 and 0650).", "lab_check": "For transition-metal guests' own nuclei, the method missed its check against 28 measured couplings: HSE06's median error in a coupling's size was 39%, with 8 within 30%. DD-PBE0's was 39%, r²SCAN's 51% and PBEsol's 48%. Even the 16 d³ and d⁵ ions of V to Fe, which have little orbital moment, were all too small in size in HSE06, by 30 to 57%. The 5 d⁷ and d⁸ ions of Co, Ni and Cu, whose orbital term is left out, were all too large, by 15 to 216%. For nuclei other than transition-metal guests' own, the method passed its check against 73 measured couplings of 45 centres: HSE06's median error in a coupling's size was 7%, with 65 within 30%. DD-PBE0's was 7%, r²SCAN's 10% and PBEsol's 19%. HSE06's median error in 16 measured quadrupole couplings' sizes was 8%, and 58 of 71 centres had the point group of their source's model. Signs weren't checked, and many of the measured values were read from abstracts or from others' tables. Another 8 measured centres have no finished calculation.", "known_error": "In tests in HSE06 on a few centres, the largest coupling of the atom with the most spin changed by up to 7% in a cell twice as large (5 centres, in SiC, AlN, Si₃N₄ and HfO₂), by up to 3% with a higher cutoff and finer grids (9 centres), and by under 1% when relaxed further (10). In the first two of those tests, weaker couplings changed by up to 11% and 6%. All of those were at the Γ point. For five more centres in smaller cells of InGaZnO₄, In₂O₃ and ZnO, three of them at a mean-value point, the higher cutoff and finer grids changed none by over 4%. In narrower gaps the spin reaches further, and the errors are larger: for Se⁺ in Si, in PBEsol, 512 sites on a mesh changed the nearest Si's coupling by about 20%, and a weaker one by over a factor of two. Each PAW file was tested on a few small radicals or free ions, against all-electron X2C in PySCF in the same functional, with the coupling's operator by our own code. Each isotope below has VASP's error in a for the worst test with s-like spin, and for the worst with pure p or d spin, whose a comes from polarisation alone, where there was such a test. Those errors are percentages of the all-electron HSE06 value, and a positive one lies on the side away from zero. With p or d spin, much of r²SCAN's and PBEsol's difference from HSE06 in a is this error in the core's treatment, so b and the atoms' spins compare the functionals more fairly. The field gradients weren't tested in that way. Quadrupole couplings of B, Zn, Ga, Ge and In may be somewhat off. Searching 61 defects again, with three times the random moves, found a lower state at 7 of their 183 stable charges (4%).", "definitions": "Couplings are for H = S·A·I, with the state's whole spin S, and include the sign of the isotope's magnetic moment. The isotropic part a is the contact term. The axial part b is half of the dipolar principal value of largest size, so an axial tensor has a + 2b along its axis and a − b across it. At g = 2, 28.0 MHz splits a line by 1 mT. Vzz is the electric field gradient's principal value of largest size, and η is |Vxx − Vyy|/|Vzz|. In the methods other than HSE06, b and Vzz are from the principal values whose axes lie nearest to HSE06's. An atom's spin is the net spin, in electrons, of all the space that is nearer to it than to any other atom, so a vacancy's is shared among its neighbours. The parts by angular momentum are those within its PAW sphere, which misses much of a diffuse orbital and can take in some of a neighbour's. Places are in Å from the defect's middle. They and the axes are in the Cartesian frame of the primitive cell below. A small v is a vacancy.", "notes": ["In HSE06 the opposed spins add to -0.47, with up to -0.22 on one atom. If that is a further unpaired electron, and not just polarisation, one determinant isn't a pure spin state, and these couplings lack the projection on to one, which can change them by a third or more.", "Spin lies in the d shell of Mn. Except in high-spin d⁵ and octahedral d³, the missing orbital term can change its couplings by up to a factor of three, or even their sign."], "structure_in_HSE06": {"in_words": "One Mn lies 0.35 Å from a 4-fold site of Ga, with 3 N at 2.10 to 2.14 Å. A 4-fold site of N is empty, 1.60 Å from the Mn.", "atoms_as_element_x_y_z_spin": ["Mn -0.66 0.36 0.27 4.30", "Ga 2.15 0.57 0.27 -0.05", "Ga 0.69 -0.29 -2.13 -0.05", "Ga 0.56 -2.11 0.40 -0.22", "N -2.53 -0.41 -0.29 0.04", "N -0.91 0.53 2.36 0.04", "N -0.90 2.41 -0.29 0.03"]}, "spin_on_all_atoms_by_element": {"HSE06": {"Ga": -0.3, "Mn": 4.29, "N": 0.0}, "DD-PBE0": {"Ga": -0.25, "Mn": 4.21, "N": 0.04}, "r²SCAN": {"Ga": -0.2, "Mn": 4.12, "N": 0.08}, "PBEsol": {"Ga": -0.06, "Mn": 3.87, "N": 0.19}, "PBEsol on the mesh": {"Ga": -0.06, "Mn": 3.87, "N": 0.19}}, "isotopes": {"⁵⁵Mn": {"I": "5/2", "γ/2π_MHz/T": 10.529, "Q_barn": 0.33, "natural_abundance_percent": 100.0, "tests_on_radicals": {"with pure d spin": {"all_electron_a_in_HSE06_MHz": -291, "VASP's_error_percent": {"HSE06": -9, "r²SCAN": 13, "PBEsol": 0}}}}, "⁶⁹Ga": {"I": "3/2", "γ/2π_MHz/T": 10.248, "Q_barn": 0.171, "natural_abundance_percent": 60.108, "tests_on_radicals": {"with s-like spin": {"all_electron_a_in_HSE06_MHz": 1783, "VASP's_error_percent": {"HSE06": -1, "r²SCAN": -3, "PBEsol": 0}}, "with pure p spin": {"all_electron_a_in_HSE06_MHz": -310, "VASP's_error_percent": {"HSE06": 22, "r²SCAN": 31, "PBEsol": 5}}, "VASP's_error_in_b_in_HSE06_percent": -2}}, "¹⁴N": {"I": "1", "γ/2π_MHz/T": 3.078, "Q_barn": 0.02044, "natural_abundance_percent": 99.632, "tests_on_radicals": {"with s-like spin": {"all_electron_a_in_HSE06_MHz": 127, "VASP's_error_percent": {"HSE06": 2, "r²SCAN": 13, "PBEsol": 5}}, "with pure p spin": {"all_electron_a_in_HSE06_MHz": 26.2, "VASP's_error_percent": {"HSE06": 6, "r²SCAN": 67, "PBEsol": 22}}, "VASP's_error_in_b_in_HSE06_percent": 3}}}, "about_the_shells": "No symmetry was imposed on the runs. The approximate point group has those of the crystal's operations that keep the nearby atoms within 0.07 Å (0.2 Å in a flexible network, if its bonds match), and the main spins and their couplings within 15%, in HSE06 or on a mesh if one was run. Spins and tensors are averaged over it, since the supercell and its k-point often have less symmetry than the defect. Where they split like nuclei by more than that, the group found is too low. A shell is the nuclei of one element that lie about as far from the defect's middle and whose principal values match within about 5% of the largest, by symmetry or by chance. Its values are their mean, and its place, neighbours and axis are those of one of them. Only the defect's own atoms, those with the most spin and the most strongly coupled are given, and none that lies nearly as close to the defect's image in the next cell. The values are for one frozen structure, whose spin can be gathered on fewer atoms than ESR finds. A real centre that hops or tunnels between like distortions shows their average, and one on another of the host's sites may differ.", "approximate_point_group": "C1", "shells": [{"nucleus": "⁵⁵Mn", "count": 1, "role": "the defect's own and the one with the most spin in HSE06", "place_Å": "-0.66 0.36 0.27", "neighbours": "3 N at 2.10 to 2.14 Å", "spin_on_each_atom": {"HSE06": 4.295, "DD-PBE0": 4.207, "r²SCAN": 4.123, "PBEsol": 3.87, "PBEsol on the mesh": 3.866}, "spin_in_its_sphere_in_HSE06": {"s": 0.03, "p": 0.052, "d": 4.074}, "isotropic_a_MHz": {"HSE06": -116, "DD-PBE0": -110, "r²SCAN": -69.0, "PBEsol": -88.2, "PBEsol on the mesh": -88.6}, "core's_part_of_a_in_HSE06_MHz": -265, "axial_b_MHz": {"HSE06": 9.99, "DD-PBE0": 11.5, "r²SCAN": 12.0, "PBEsol": 16.3, "PBEsol on the mesh": 16.4}, "principal_values_in_HSE06_MHz": [-132, -120, -96.0], "axis_of_b_in_HSE06": "0.43 0.26 0.86", "quadrupole_coupling_eQVzz/h_MHz": {"HSE06": -31.9, "DD-PBE0": -34.0, "r²SCAN": -34.5, "PBEsol": -37.7, "PBEsol on the mesh": -37.7}, "η_in_HSE06": 0.17}, {"nucleus": "⁶⁹Ga", "count": 1, "place_Å": "0.56 -2.11 0.40", "from_the_nearest_atom_with_the_most_spin_Å": 2.76, "neighbours": "3 N at 1.97 to 2.02 Å", "spin_on_each_atom": {"HSE06": -0.217, "DD-PBE0": -0.193, "r²SCAN": -0.183, "PBEsol": -0.113, "PBEsol on the mesh": -0.113}, "spin_in_its_sphere_in_HSE06": {"s": -0.083, "p": -0.081}, "isotropic_a_MHz": {"HSE06": -404, "DD-PBE0": -366, "r²SCAN": -351, "PBEsol": -241, "PBEsol on the mesh": -240}, "axial_b_MHz": {"HSE06": -11.5, "DD-PBE0": -10.3, "r²SCAN": -9.93, "PBEsol": -5.99, "PBEsol on the mesh": -5.98}, "principal_values_in_HSE06_MHz": [-427, -393, -392], "axis_of_b_in_HSE06": "-0.15 0.96 -0.24", "quadrupole_coupling_eQVzz/h_MHz": {"HSE06": 13.5, "DD-PBE0": 13.2, "r²SCAN": 13.5, "PBEsol": 12.3, "PBEsol on the mesh": 12.2}, "η_in_HSE06": 0.52}, {"nucleus": "⁶⁹Ga", "count": 1, "place_Å": "2.15 0.57 0.27", "from_the_nearest_atom_with_the_most_spin_Å": 2.82, "neighbours": "3 N at 1.96 to 2.00 Å", "spin_on_each_atom": {"HSE06": -0.054, "DD-PBE0": -0.044, "r²SCAN": -0.032, "PBEsol": -0.008, "PBEsol on the mesh": -0.007}, "spin_in_its_sphere_in_HSE06": {"s": -0.019, "p": -0.016, "d": -0.002}, "isotropic_a_MHz": {"HSE06": -93.7, "DD-PBE0": -83.7, "r²SCAN": -72.3, "PBEsol": -44.5, "PBEsol on the mesh": -42.4}, "axial_b_MHz": {"HSE06": -3.37, "DD-PBE0": -3.01, "r²SCAN": -3.11, "PBEsol": -2.01, "PBEsol on the mesh": -2.02}, "principal_values_in_HSE06_MHz": [-100, -91.8, -88.8], "axis_of_b_in_HSE06": "0.57 0.07 0.82", "quadrupole_coupling_eQVzz/h_MHz": {"HSE06": -13.4, "DD-PBE0": -13.3, "r²SCAN": -12.6, "PBEsol": -12.8, "PBEsol on the mesh": -12.9}, "η_in_HSE06": 0.97}, {"nucleus": "⁶⁹Ga", "count": 1, "place_Å": "0.69 -0.29 -2.13", "from_the_nearest_atom_with_the_most_spin_Å": 2.83, "neighbours": "3 N at 1.95 to 1.98 Å", "spin_on_each_atom": {"HSE06": -0.049, "DD-PBE0": -0.039, "r²SCAN": -0.028, "PBEsol": -0.005, "PBEsol on the mesh": -0.006}, "spin_in_its_sphere_in_HSE06": {"s": -0.014, "p": -0.013, "d": -0.003}, "isotropic_a_MHz": {"HSE06": -69.1, "DD-PBE0": -59.9, "r²SCAN": -49.4, "PBEsol": -26.0, "PBEsol on the mesh": -27.7}, "axial_b_MHz": {"HSE06": -3.17, "DD-PBE0": -2.83, "r²SCAN": -2.92, "PBEsol": -2.03, "PBEsol on the mesh": -2.02}, "principal_values_in_HSE06_MHz": [-75.4, -67.4, -64.4], "axis_of_b_in_HSE06": "0.34 0.59 0.73", "quadrupole_coupling_eQVzz/h_MHz": {"HSE06": 20.0, "DD-PBE0": 19.8, "r²SCAN": 18.4, "PBEsol": 18.8, "PBEsol on the mesh": 18.7}, "η_in_HSE06": 0.45}, {"nucleus": "⁶⁹Ga", "count": 1, "place_Å": "-0.94 -4.98 0.37", "from_the_nearest_atom_with_the_most_spin_Å": 5.36, "neighbours": "4 N at 1.92 to 1.96 Å", "spin_on_each_atom": {"HSE06": -0.007, "DD-PBE0": -0.006, "r²SCAN": -0.006, "PBEsol": -0.004, "PBEsol on the mesh": -0.004}, "spin_in_its_sphere_in_HSE06": {"s": -0.003, "p": -0.003, "d": -0.001}, "isotropic_a_MHz": {"HSE06": -15.3, "DD-PBE0": -14.8, "r²SCAN": -15.2, "PBEsol": -12.7, "PBEsol on the mesh": -10.9}, "axial_b_MHz": {"HSE06": -0.48, "DD-PBE0": -0.43, "r²SCAN": -0.41, "PBEsol": -0.24, "PBEsol on the mesh": -0.28}, "principal_values_in_HSE06_MHz": [-16.3, -14.9, -14.8], "axis_of_b_in_HSE06": "-0.30 0.71 -0.64", "quadrupole_coupling_eQVzz/h_MHz": {"HSE06": -5.88, "DD-PBE0": -5.86, "r²SCAN": -5.78, "PBEsol": -5.66, "PBEsol on the mesh": -5.61}, "η_in_HSE06": 0.59}, {"nucleus": "¹⁴N", "count": 2, "place_Å": "-0.97 -3.18 -0.27", "from_the_nearest_atom_with_the_most_spin_Å": 3.59, "neighbours": "4 Ga at 1.92 to 1.97 Å", "spin_on_each_atom": {"HSE06": -0.042, "DD-PBE0": -0.038, "r²SCAN": -0.035, "PBEsol": -0.021, "PBEsol on the mesh": -0.022}, "spin_in_its_sphere_in_HSE06": {"s": -0.007, "p": -0.024}, "isotropic_a_MHz": {"HSE06": -5.57, "DD-PBE0": -5.12, "r²SCAN": -4.97, "PBEsol": -3.4, "PBEsol on the mesh": -3.43}, "core's_part_of_a_in_HSE06_MHz": 0.36, "axial_b_MHz": {"HSE06": -0.38, "DD-PBE0": -0.34, "r²SCAN": -0.31, "PBEsol": -0.16, "PBEsol on the mesh": -0.16}, "principal_values_in_HSE06_MHz": [-6.33, -5.24, -5.13], "axis_of_b_in_HSE06": "0.67 0.71 0.22", "quadrupole_coupling_eQVzz/h_MHz": {"HSE06": -0.21, "DD-PBE0": -0.21, "r²SCAN": -0.21, "PBEsol": -0.2, "PBEsol on the mesh": -0.19}, "η_in_HSE06": 0.76}, {"nucleus": "¹⁴N", "count": 1, "place_Å": "2.27 2.44 -0.28", "from_the_nearest_atom_with_the_most_spin_Å": 3.64, "neighbours": "4 Ga at 1.92 to 1.96 Å", "spin_on_each_atom": {"HSE06": -0.026, "DD-PBE0": -0.023, "r²SCAN": -0.021, "PBEsol": -0.012, "PBEsol on the mesh": -0.011}, "spin_in_its_sphere_in_HSE06": {"s": -0.006, "p": -0.013}, "isotropic_a_MHz": {"HSE06": -4.24, "DD-PBE0": -3.93, "r²SCAN": -3.8, "PBEsol": -2.8, "PBEsol on the mesh": -2.46}, "core's_part_of_a_in_HSE06_MHz": 0.17, "axial_b_MHz": {"HSE06": -0.22, "DD-PBE0": -0.19, "r²SCAN": -0.18, "PBEsol": -0.11, "PBEsol on the mesh": -0.14}, "principal_values_in_HSE06_MHz": [-4.68, -4.12, -3.93], "axis_of_b_in_HSE06": "0.16 0.97 0.16", "quadrupole_coupling_eQVzz/h_MHz": {"HSE06": -0.21, "DD-PBE0": -0.21, "r²SCAN": -0.2, "PBEsol": -0.19, "PBEsol on the mesh": -0.19}, "η_in_HSE06": 0.65}, {"nucleus": "¹⁴N", "count": 1, "place_Å": "2.27 0.58 -2.88", "from_the_nearest_atom_with_the_most_spin_Å": 4.31, "neighbours": "4 Ga at 1.94 to 1.95 Å", "spin_on_each_atom": {"HSE06": -0.031, "DD-PBE0": -0.028, "r²SCAN": -0.028, "PBEsol": -0.019, "PBEsol on the mesh": -0.019}, "spin_in_its_sphere_in_HSE06": {"s": -0.005, "p": -0.018}, "isotropic_a_MHz": {"HSE06": -3.44, "DD-PBE0": -3.13, "r²SCAN": -3.22, "PBEsol": -2.16, "PBEsol on the mesh": -2.12}, "core's_part_of_a_in_HSE06_MHz": 0.29, "axial_b_MHz": {"HSE06": -0.27, "DD-PBE0": -0.24, "r²SCAN": -0.24, "PBEsol": -0.13, "PBEsol on the mesh": -0.13}, "principal_values_in_HSE06_MHz": [-3.97, -3.18, -3.16], "axis_of_b_in_HSE06": "-0.67 -0.26 0.70", "quadrupole_coupling_eQVzz/h_MHz": {"HSE06": 0.24, "DD-PBE0": 0.25, "r²SCAN": 0.25, "PBEsol": 0.25, "PBEsol on the mesh": 0.25}, "η_in_HSE06": 0.77}], "agreement_between_methods": {"about": "Each is against HSE06. The overlap is 1 − Σ|s − s′|/Σ(|s| + |s′|) over all atoms, and is 1 where their spins are the same. The counts and the mean are over the shells above that have a principal value of 5 MHz or more in HSE06, and the mean is of the changes' sizes, in the principal value whose axis lies nearest to that of HSE06's largest.", "DD-PBE0": {"overlap_of_the_atoms'_spins": 0.98, "shells_with_the_same_sign_of_a": "6 of 6", "same_strongest_shell": true, "mean_change_in_the_largest_principal_value_percent": 8}, "r²SCAN": {"overlap_of_the_atoms'_spins": 0.97, "shells_with_the_same_sign_of_a": "6 of 6", "same_strongest_shell": true, "mean_change_in_the_largest_principal_value_percent": 18}, "PBEsol": {"overlap_of_the_atoms'_spins": 0.91, "shells_with_the_same_sign_of_a": "6 of 6", "same_strongest_shell": true, "mean_change_in_the_largest_principal_value_percent": 38}}, "host_crystal": {"space_group": "P6_3mc", "primitive_cell_Å": ["3.1839 0.0000 0.0000", "-1.5920 2.7574 0.0000", "0.0000 0.0000 5.1846"], "supercell_matrix": [[3, -1, 1], [-2, -3, 2], [1, -2, -2]], "nearest_image_Å": 12.6}, "run_times": ["a rough start in PBEsol or PBEsol+U, an HSE06 relaxation, and the couplings in HSE06 and then in the three other methods, and in PBEsol on a mesh, in VASP (155 atoms): 20,436 s on 32 vCPUs (AMD EPYC)."]}